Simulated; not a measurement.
{"formula": "AcRh2Sn", "space_group": "R-3m", "property": "Bader charges", "method": {"name": "r²SCAN, with Bader's analysis of the density", "program": "our DFT code", "known_error": "In our tests on over 100 crystals, our DFT code's and VASP's mean charges of an element differed by 0.01 e in the median, and by about 0.3 e at most, in perchlorates, where our DFT code's match a calculation with all the electrons."}, "notes": ["A Bader charge is not an oxidation state: in a salt it's usually smaller, and in an alloy it also counts how the atoms share the space.", "Our own script averages the atoms' charges, and gives any maximum of the density on a bond between two like atoms of a non-metal or metalloid to those atoms.", "Electrons between the atoms, as in an electride, count as an atom's unless the density has a maximum there.", "The values leave out spin–orbit coupling."], "structure": {"cell": {"a": 4.54, "c": 15.426}, "sites": [["Ac", "3a", 0, 0, 0], ["Rh", "6c", 0, 0, 0.2024], ["Sn", "3b", 0, 0, 0.5]], "relaxed_in": "r²SCAN", "starting_structure": "a calculated one from the Alexandria database"}, "values": {"mean_charges_e": {"Ac": 1.67, "Rh": -0.92, "Sn": 0.16}, "mean_basin_volumes_Å3": {"Ac": 25.6, "Rh": 22.1, "Sn": 21.9}}, "ground_state": {"method": "r²SCAN", "program": "our DFT code", "energy_above_hull_meV_per_atom": 0, "magnetic_order": "none"}, "run_times": {"this_property": ["Our DFT code, r²SCAN single point with Bader charges (4 atoms, 2,560 k-points): 38 s on 4 vCPUs (Intel Xeon)."]}}